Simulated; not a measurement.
{"formula": "NdMgGa", "space_group": "P-62m", "property": "electric field gradients and quadrupole couplings", "method": {"name": "r²SCAN", "program": "our DFT code", "known_error": "In our tests on 74 crystals, 83 quadrupole couplings of various elements lay typically 10% from the measured ones, and within 25% four times in five, though small ones can be far off."}, "notes": ["The gradients are for atoms at rest. Vzz is the tensor's principal value of largest size. A coupling is the size of eQVzz/h, for the isotope's tabulated quadrupole moment Q (Stone, IAEA, INDC(NDS)-0833, 2021). A site's number counts its element's sites in the structure's order.", "In our tests on five metals of lanthanides with 4f in the core, each relaxed in both codes, our DFT code's and VASP's gradients at atoms other than the lanthanide and Pt differed by up to a quarter, and small ones and their asymmetries by more.", "Any hyperfine field from the 4f moments of Nd is left out.", "The remaining notes are on the crystal's structure and ground state.", "Nd is calculated as trivalent, with its 4f electrons held in the core, so their moment and levels are left out. Its PAW file is pslibrary's, regenerated with an added f projector that was set by agreement with VASP."], "caution": "Some of these results are doubtful; see the notes after them.", "structure": {"cell": {"a": 7.453, "c": 4.531}, "sites": [["Nd", "3f", 0.423, 0, 0], ["Mg", "3g", 0.7579, 0, 0.5], ["Ga", "1a", 0, 0, 0], ["Ga", "2d", "1/3", "2/3", 0.5]], "relaxed_in": "r²SCAN", "starting_structure": "a measured one from the Crystallography Open Database"}, "values": {"sites": {"Nd": {"Vzz_1e21_V_per_m2": null}, "Mg": {"Vzz_1e21_V_per_m2": -0.46, "asymmetry": 0.47, "isotope": "25Mg", "quadrupole_coupling_size_MHz": 2.22, "highest_NQR_line_MHz": 0.639}, "Ga1": {"Vzz_1e21_V_per_m2": -1.06, "asymmetry": 0.0, "Vzz_axis": "along c", "isotope": "69Ga", "quadrupole_coupling_size_MHz": 4.38, "highest_NQR_line_MHz": 2.19}, "Ga2": {"Vzz_1e21_V_per_m2": -4.55, "asymmetry": 0.0, "Vzz_axis": "along c", "isotope": "69Ga", "quadrupole_coupling_size_MHz": 18.8, "highest_NQR_line_MHz": 9.41}}}, "ground_state": {"method": "r²SCAN", "program": "our DFT code", "energy_above_hull_meV_per_atom": 0, "magnetic_order_without_4f_moments": "none"}, "notes_on_the_results": {"notes": ["In 10²¹ V/m², Vzz comes out as +12.2 (asymmetry 0.81) at Nd. That isn't given as a value, since the 4f electrons are frozen as a round shell, which leaves out their own gradient.", "By Löwdin's projections, Ga1's p orbital along the axis of Vzz holds 1.22 electrons, and the two across it 1.06 each on average; Ga2's p orbital along the axis of Vzz holds 0.97 electrons, and the two across it 1.01 each on average. These counts move charge from anions to cations, so they compare only between sites with like neighbours, and to about 0.03 electron. In our tests an imbalance of under 0.2 electron followed the gradient poorly.", "At Mg, a coarser mesh of k-points may change the gradient by up to a quarter, or by 0.04 × 10²¹ V/m² where it is small.", "Where the asymmetry is near 1, Vzz's sign and axis say little."]}, "run_times": {"this_property": ["Our DFT code, r²SCAN single point with electric field gradients (9 atoms, 2,178 k-points): 14 s on 16 vCPUs (AMD EPYC).", "Our DFT code, r²SCAN single point with electric field gradients (9 atoms, 1,134 k-points): 45 s on 4 vCPUs (AMD EPYC).", "Our DFT code, r²SCAN single point (9 atoms, 539 k-points): 31 s on 4 vCPUs (AMD EPYC).", "Together these used 8.8 vCPU-minutes."]}}